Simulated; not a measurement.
{"formula": "Ba4CaInAl5", "space_group": "P-6m2", "property": "Bader charges", "method": {"name": "r²SCAN, with Bader's analysis of the density", "program": "our DFT code", "known_error": "In our tests on over 100 crystals, our DFT code's and VASP's mean charges of an element differed by 0.01 e in the median, and by about 0.3 e at most, in perchlorates, where our DFT code's match a calculation with all the electrons."}, "notes": ["Sites are numbered by element in the order of the structure's list, and are given only where an element's atoms differ by 0.05 e or more.", "A Bader charge is not an oxidation state: in a salt it's usually smaller, and in an alloy it also counts how the atoms share the space.", "Our own script averages the atoms' charges, and gives any maximum of the density on a bond between two like atoms of a non-metal or metalloid to those atoms.", "Electrons between the atoms, as in an electride, count as an atom's unless the density has a maximum there."], "structure": {"cell": {"a": 6.048, "c": 10.885}, "sites": [["Ba", "2g", 0, 0, 0.3264], ["Ba", "2h", "1/3", "2/3", 0.1958], ["Ca", "1e", "2/3", "1/3", 0], ["In", "1a", 0, 0, 0], ["Al", "2i", "2/3", "1/3", 0.3207], ["Al", "3k", 0.4868, 0.5132, 0.5]], "relaxed_in": "r²SCAN", "starting_structure": "a calculated one from the Open Quantum Materials Database"}, "values": {"mean_charges_e": {"Ba": 1.04, "Ca": 1.3, "In": -2.17, "Al": -0.66}, "charges_of_unlike_sites_e": {"Ba1": 1.01, "Ba2": 1.07, "Al1": -0.88, "Al2": -0.51}, "mean_basin_volumes_Å3": {"Ba": 30.4, "Ca": 19.1, "In": 62.8, "Al": 28.2}}, "ground_state": {"method": "r²SCAN", "program": "our DFT code", "energy_above_hull_meV_per_atom": 7, "magnetic_order": "none"}, "run_times": {"this_property": ["Our DFT code, r²SCAN single point with Bader charges (11 atoms, 320 k-points): 31 s on 4 vCPUs (AMD EPYC)."]}}